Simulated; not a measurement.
{"formula": "TiSiO4", "space_group": "F-43m", "property": "point defect", "of": {"defect": "Nb on Ti's site"}, "method": {"name": "HSE06 supercell at one k-point, with the atoms held where r²SCAN left them after a search in PBEsol, and corrected for its size", "program": "VASP 6.6.1, with our DFT code for the band gap and the permittivities, and pydefect 0.10.1 for the correction"}, "notes": ["The remaining notes are on the crystal's structure and ground state.", "In a wide-gap oxide of Ti, V, Nb, Ta, Mo or W, the gap in r²SCAN is typically 0 to 15% below the measured edge of absorption, by our tests."], "caution": "Some of these results are doubtful; see the notes after them.", "values": {"stable_charges": null, "transition_levels": null}, "structure": {"cell": {"a": 7.89}, "sites": [["Ti", "4a", 0, 0, 0], ["Si", "4c", 0.25, 0.25, 0.25], ["O", "16e", 0.1316, 0.1316, 0.1316]], "relaxed_in": "r²SCAN", "starting_structure": "a calculated one from the Alexandria database"}, "ground_state": {"method": "r²SCAN", "program": "our DFT code", "energy_above_hull_meV_per_atom": 85, "magnetic_order": "none"}, "notes_on_the_results": {"notes": ["Charges from +1 to −3 were calculated, in a supercell of 48 atoms whose images lie 11.2 Å apart. There, at one mean-value k-point, away from Γ, VASP relaxed 21 defect structures with PBEsol, and then, with r²SCAN, the best at each charge that the defect held. A relaxation stops, often at its first step in the second functional, once it is predicted to gain under 4 meV more in the first or 8 meV in the second, and that gain is counted. One that runs out of steps may have up to 50 meV left. The size correction (after Kumagai and Oba) uses a static permittivity of 4.7.", "VASP then ran HSE06 on three of the defect's structures and on the perfect cell, with the atoms held. Those are the states that were stable in r²SCAN or might become so, with any other spin that lay lowest in PBEsol but that neither of the two could hold, and the hybrid hasn't tested any other charge. The valence-band top is the perfect cell's highest level, moved by r²SCAN's step from its k-point to the true top, and the gap of 5.9 eV is HSE06's by our DFT code.", "Its levels in HSE06 aren't settled, since not every run finished soundly.", "Counting from the valence-band top, the study from r²SCAN's energies, in the same gap, has (+1/0) at 4.34 eV.", "These further numbers aren't settled. By HSE06's own states, at +1 and 0, (+1/0) lies 1.54 eV below the conduction-band bottom."], "on_the_method": {"known_error": "Twenty donors' levels were 0.13 eV from measured ones on average, but the eight deeper than 0.1 eV were 0.3 off and the worst 1.2."}}, "run_times": {"this_property": ["Our DFT code, r²SCAN single point (6 atoms, 4×4×4 k-mesh): 4 s on 4 vCPUs (AMD EPYC).", "Our DFT code, HSE06 single point (6 atoms, 4×4×4 k-mesh): 13 s on 16 vCPUs (AMD EPYC).", "Our DFT code, r²SCAN single point with band energies (6 atoms, 6×6×6 k-mesh, bands at 4 k-points): 5 s on 4 vCPUs (AMD EPYC).", "Our DFT code, r²SCAN DFPT Γ-point phonons, permittivity and Born charges with their ground state (6 atoms, 4×4×4 k-mesh, further k-points of its own for the field's response): 20 s on 4 vCPUs (AMD EPYC).", "pydefect, finite-size charge corrections, 23 runs: 2 to 3 s each on 4 vCPUs (AMD EPYC), summing to 47 s.", "Its runs, timed or not, include those on the perfect crystal, and the semilocal search for the defect's structures."]}}